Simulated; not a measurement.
{"formula": "Pt7InGe2Bi2", "space_group": "I4/mmm", "property": "optical response and colour of a metal", "method": {"name": "r²SCAN", "program": "dft", "known_error": "In our tests on 21 metals, its reflectance near 633 nm missed the measured one by 4 percentage points in the median, but by 19 to 28 in copper, TiN and AuAl₂, and in an earlier test by 38 in VN."}, "notes": ["The spectrum is that of independent particles, without local fields or spin–orbit coupling. The free electrons' damping isn't calculated, but taken as 0.1 eV. The transitions between bands are smeared by 0.1 eV, and their lifetimes, which would smooth peaks and dips, are left out.", "A reflectance is a flat surface's at normal incidence, and the colour is that of its mirror reflection in daylight. They and ε are means over polarisations. The film is free-standing and has that mean ε, and the sunlight is AM1.5G. The sphere is far smaller than the wavelength, and a value for a range is a mean over photon energy. The dip is the lowest clear local minimum from 390 to 750 nm, and its place is only rough.", "The lowest plasmon is taken as the first energy at which ε₁ rises through zero with an ε₂ under 2, or under 5 if that zero is sharp."], "structure": {"cell": {"a": 3.952, "c": 30.692}, "sites": [["Pt", "2a", 0, 0, 0], ["Pt", "4e", 0, 0, 0.1968], ["Pt", "8g", 0, 0.5, 0.0687], ["In", "2b", 0, 0, 0.5], ["Ge", "4e", 0, 0, 0.1176], ["Bi", "4e", 0, 0, 0.2892]], "relaxed_in": "r²SCAN", "starting_structure": "a calculated one from the Alexandria database"}, "values": {"unscreened_plasma_energy_of_free_electrons_eV": 4.68, "least_unscreened_plasma_energy_over_polarisations_eV": 3.17, "polarisation_of_plasmon_and_onset": "across c", "lowest_plasmon_eV": null, "interband_onset_eV": null, "reflectance_percent": {"450 nm": 61, "550 nm": 63, "633 nm": 59, "650 nm": 59}, "permittivity_at_633_nm": {"ε1": -2.5, "ε2": 24}, "dip_in_reflectance": {"wavelength_nm": 650, "reflectance_percent": 59}, "interband_ε2": {"0.5 eV": 113, "0.75 eV": 46, "1 eV": 34, "1.25 eV": 31, "1.5 eV": 28, "2 eV": 25, "3 eV": 12, "5 eV": 5.9}, "plasmonic_quality_−ε1/ε2_at_633_nm": 0.1, "colour_CIELAB": {"L*": 83, "a*": -3, "b*": 1, "C*": 3}, "sunlight_absorbed_by_an_opaque_piece_percent": 34, "daylight_through_a_10_nm_film_percent": 18, "width_of_hyperbolic_range_eV": 0.0, "absorption_of_a_small_sphere_in_water_um2_per_um3": {"400 to 700 nm": 14, "700 to 1350 nm": 4.5}, "mean_interband_ε2_from_800_to_2500_nm": 43}, "ground_state": {"method": "r²SCAN", "program": "dft", "energy_above_hull_meV_per_atom": 60, "magnetic_order": "none"}, "notes_on_the_results": {"notes": ["The free electrons' plasma energy is 4.68 eV (5.3 across c and 3.2 along c). The plasmon is given for light polarised across c, where the crystal conducts best. That polarisation's ε₁ first rises through zero at 8.91 eV, but with an ε₂ of 2.9 that is too damped to count as a plasmon. With such a loss a zero counts only if its width is under a fifth of its energy, and this one's width is 6.63 eV. That polarisation has no plasmon up to 24 eV.", "For light polarised across c, the ε₂ of the transitions between bands is already over 1 at 0.3 eV, the lowest energy that is looked at, so no onset is given.", "At 633 nm, by axis, ε is −5.8 + 25i across c and 4.1 + 23i along c. Depending on the polarisation, it reflects 62% across c and 54% along c, a contrast of 8 points.", "The absorption of a small sphere of it in water has no strong, clear peak between 0.5 and 5 eV, but rises to 88 μm² per μm³ by 5 eV. The sphere's plasmon needs ε₁ near −3.5 and a small ε₂.", "From 1.61 eV to 2.10 eV, ε₁ is negative for one polarisation and positive for another, and that is the widest of several such stretches. But to count as hyperbolic it has to be larger in size than ε₂ in both, and no such range is 0.05 eV wide. Within that stretch it comes nearest at 1.86 eV, where ε is −8.0 + 22i across c and 5.1 + 21i along c."]}, "run_times": {"this_property": ["r²SCAN single point with independent-particle optics (12 atoms, 256 k-points, 128-point k-mesh for the optics, 206 bands, k·p interpolation between the k-points): 4.7 min on 4 vCPUs (Intel Xeon)."]}}